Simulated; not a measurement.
{"fragment": "SiICH2CHCH2", "formula": "SiC3H5I", "face": "CoSi₂(110)", "about": "Part of a network of reactions for the thermal atomic layer deposition of CoSi2 on itself. The slab was cut from the crystal at rev-vdW-DF2's lattice (a = 5.349 Å), and is 7.6 Å thick, with its lowest 60% of atoms held and Co and Si outermost. In rev-vdW-DF2 its surface energy is 16% above that of the lowest face that was tried, (111), at chemical potentials midway between those of the film's equilibria with its two neighbouring solids. In rev-vdW-DF2's tests of this slab with Cl, CO and an adatom, a finer k-mesh than the energies' moved an energy of adsorption by up to 0.03 eV (1.8%), a wider cell (where the site was the same) by 0.02 eV (1.3%), and more held layers by 0.03 eV (1.8%), where the percentages are of those energies' mean size.", "method": "Plane-wave PAW DFT. rev-vdW-DF2 made the structures and vibrations, from starts that learned potentials proposed, and r²SCAN+rVV10, optB88-vdW and RPBE are single points on those structures. optB88-vdW is close kin to rev-vdW-DF2, so their agreement shows little, and RPBE has no dispersion, so it binds large fragments too weakly. A star marks what is adsorbed. Each fragment is alone in its cell on a clean face, where a film that grows is crowded and rough. Energies are electronic, with no zero-point energy unless they say so. The slab is Co30Si60, with its lowest 54 atoms held, in a cell of 1.21 nm² by 25 Å, with a dipole correction. Its k-mesh is 2×2 shifted for structures and 3×3 shifted for energies, which are extrapolated from a Gaussian smearing of 0.2 eV. Each energy had a search for lower electronic states. rev-vdW-DF2's also tested for a magnet, and the other methods have spin only where it found one. Free molecules and solids were relaxed in rev-vdW-DF2 too, in cells and meshes of their own, and each method has one cutoff for them and the slab. Atoms count as bonded within 1.22 times the sum of their covalent radii plus 0.1 Å, and hollows of different stacking aren't told apart. Wavenumbers are with the slab held still, so by the reduced mass the stretch of a bond to one of its atoms is too low, by up to about half where that atom is much the lighter.", "search": "The learned potential PET-MAD relaxed 112 starts, which were made by docking it at random sites. It then tried 96 changes to the lowest. Another learned potential relaxed 144 more starts. DFT relaxed 5 of the proposed structures.", "known_errors": ["Against 9 binding energies of H, O and small molecules on Ru, Rh and Ir, derived from measurements, the mean absolute error was 0.33 eV (29% of the mean size) in rev-vdW-DF2, 0.49 (43%) in r²SCAN+rVV10, 0.33 (29%) in optB88-vdW and 0.29 (25%) in RPBE. In rev-vdW-DF2, all of them were too strong. RPBE's error is mostly that of NH₃ and two alkanes, which it binds too weakly or not at all. In rev-vdW-DF2, 7 differences between them of over 0.2 eV (0.61 on average) were 25% off, and 100% had the right sign. So rev-vdW-DF2 missed our pass mark (0.2 eV and 25%, with differences under 50% off and 85% right in sign). Trends between faces are barely tested. No measured case had a halogen, a precursor or a large ligand, or was on Mo or a compound.", "A random 75 early fragments were searched again, about three times as hard and from another seed. In rev-vdW-DF2 that found a state over 0.1 eV lower (3% of a mean formation energy) in 6 of them, by at most 0.8 eV. The larger ones among them had had about 50 to 65 starts on PET-MAD, where later ones have 112."], "first_starts_that_became_something_else_on_PET-MAD": {"SiCH2CHCH2* + I*": 13, "cyclo[CH(CH2)CH2SiI]*": 9, "cyclo[CH(CH2)CH2Si]* + I*": 1, "[CH2]1[CH]2[CH2][Si]12* + I*": 1, "others": 2}, "formation_energy_eV": {"reaction": "3 CH4(g) + SiH4(g) + HI(g) → SiICH2CHCH2* + 6 H2(g)", "rev-vdW-DF2": 0.32, "r²SCAN+rVV10": 0.47, "optB88-vdW": 0.28, "RPBE": 1.94, "range": "1.66 eV, 221% of their mean size (0.19 eV without RPBE)", "signs": "agree"}, "in_rev-vdW-DF2": {"bonded": "C to 1 Si (×2); Si to 1 Co and 1 Si", "bonds_to_the_slab_Å": {"C1–Si(s)": [1.94], "C4–Si(s)": [1.93], "Si9–Co(s)": [2.23], "Si9–Si(s)": [2.38]}, "own_bonds_Å": {"C1–C4": 1.53, "C4–C6": 1.53, "C6–Si9": 1.93, "Si9–I10": 2.49}, "bader_charge_e": -1.01, "bader_charges_e": {"C1": -0.61, "C4": -0.59, "C6": -0.63, "Si9": 1.25, "I10": -0.5}, "work_function_eV": {"clean": 5.09, "with_it": 4.88}, "d_band_centre_of_the_bonded_atoms_when_clean_eV": -1.17, "largest_move_of_a_slab_atom_Å": 0.83, "poses_and_their_eV_above_it_on_the_structures_mesh": [["C to 1 Si (×2); Si to 1 Co and 1 Si", 0.0], ["C to 1 Si (×2); Si to 1 Co and 2 Si", 0.12], ["C to 1 Si (×2); Si to 2 Si", 0.12], ["C to 1 Si (×2); Si to 1 Co and 1 Si", 0.17], ["C to 1 Si (×2); Si to 1 Co and 1 Si; I to 1 Co", 0.18]], "structure_Å": "C1 0.00 0.00 1.77; H2 -0.16 1.07 1.98; H3 -0.47 -0.59 2.58; C4 1.48 -0.33 1.56; H5 1.54 -1.41 1.36; C6 2.53 -0.01 2.63; H7 2.47 -0.70 3.50; H8 2.44 1.02 3.01; Si9 4.25 -0.20 1.78; I10 5.99 -0.13 3.57; Si(s) -0.86 -0.39 0.08; Si(s) 1.97 0.45 -0.13; Co(s) 4.20 -1.32 -0.15; Si(s) 4.32 1.43 0.06"}, "notes_on_the_results": {"doubts": ["It moves an atom of the slab by 0.83 Å, so it doesn't simply lie on the face as that was cut."]}, "run_times": ["a search for a fragment's poses with the learned potential PET-MAD (100 atoms): 874 s on 16 vCPUs (AMD EPYC).", "relaxations with a learned potential, and not DFT (100 atoms): 32 s on one shared H100.", "rev-vdW-DF2 relaxation of a slab, 6 runs (90 to 100 atoms): 25 to 444 s each on 16 vCPUs (AMD EPYC, Intel Xeon).", "rev-vdW-DF2 single point on a slab, with a search for lower electronic states, 3 runs (90 to 100 atoms): 59 to 1,083 s each on 16 vCPUs (AMD EPYC, Intel Xeon).", "r²SCAN+rVV10 single point on a slab, with a search for lower electronic states, 2 runs (90 to 100 atoms): 132 to 356 s each on 16 vCPUs (AMD EPYC, Intel Xeon).", "optB88-vdW single point on a slab, with a search for lower electronic states, 2 runs (90 to 100 atoms): 118 to 154 s each on 16 vCPUs (Intel Xeon).", "RPBE single point on a slab, with a search for lower electronic states, 2 runs (90 to 100 atoms): 38 to 132 s each on 16 vCPUs (AMD EPYC, Intel Xeon).", "rev-vdW-DF2 force constants of an adsorbate by finite differences in the DFT code, 2 runs (100 atoms): 431 to 1,063 s each on 16 vCPUs (AMD EPYC, Intel Xeon)."]}